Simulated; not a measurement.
{"series": "Capture at the levels of Mn_Si in SiGe, ordered as zinc blende (the real alloy is random)", "what_changes": "the charge", "about": "These values are gathered from the members' own records, and the series may have further members that aren't given here. A pair of members is compared in the methods that have both. The methods disagree on it if two put it in opposite orders, each by more than any stated margin, and it's otherwise too close to tell if one is within that margin. Signs are counted likewise. A percentage is null where the mean size is within the margin. Agreement between methods doesn't show that they're right.", "quantities": [{"quantity": "the level above the valence band, in eV", "methods_and_checks": ["DFT, in supercells of 120 to 224 sites, with the screened hybrid HSE06, r²SCAN with 1/ε∞ of exact exchange (DD-r²SCAN), the middle-range hybrid HISS and plain r²SCAN. Each has its own band edges and its own curves, along the line between the two charges' minima. A small v is a vacancy. HSE06's levels passed their lab check, missing 55 measured ones, mostly in Si, Ge and GaN, by 0.13 eV on average (10% of the gap), while HISS's and r²SCAN's failed it. HSE06's differences within a host missed by 0.14 eV, nearly their own mean size, its only three in oxides were about 0.4 eV too shallow, and no gate oxide or silicon nitride was checked."], "members": [{"member": "(+1/0)", "note": "Its own record has further notes. It's outside the gap in r²SCAN.", "HSE06": 0.09, "DD-r²SCAN": 0.11, "HISS": 0.19, "r²SCAN": -0.04}, {"member": "(0/-1)", "note": "Its own record has further notes.", "HSE06": 0.38, "DD-r²SCAN": 0.41, "HISS": 0.48}, {"member": "(-1/-2)", "note": "Its own record has further notes.", "HSE06": 0.67, "DD-r²SCAN": 0.72, "HISS": 0.8}]}, {"quantity": "the mean of the two charges' relaxation energies, in eV", "methods_and_checks": ["DFT, in supercells of 120 to 224 sites, with the screened hybrid HSE06, r²SCAN with 1/ε∞ of exact exchange (DD-r²SCAN), the middle-range hybrid HISS and plain r²SCAN. Each has its own band edges and its own curves, along the line between the two charges' minima. A small v is a vacancy. These missed their lab check: 20 in HSE06, mostly in GaN, were too large by 0.17 eV on average (53% of their mean), as an offset and not a factor, though changes within a host were good to 28%."], "members": [{"member": "(+1/0)", "note": "Its own record has further notes.", "HSE06": 0.07, "DD-r²SCAN": 0.06, "HISS": 0.11, "r²SCAN": 0.02}, {"member": "(0/-1)", "note": "Its own record has further notes.", "HSE06": 0.08, "DD-r²SCAN": 0.07, "HISS": 0.11, "r²SCAN": 0.05}, {"member": "(-1/-2)", "note": "Its own record has further notes.", "HSE06": 0.09, "DD-r²SCAN": 0.08, "HISS": 0.12, "r²SCAN": 0.07}], "agreement": {"margin": 0.03, "all methods": {"on_each_member's_sign": {"disagree": 0}, "on_each_pair's_order": {"agree": 0, "disagree": 0, "too_close_to_tell": 3}}, "DD-r²SCAN against HSE06": {"on_each_member's_sign": {"agree": 3, "disagree": 0}, "on_each_pair's_order": {"agree": 0, "disagree": 0, "too_close_to_tell": 3}, "mean_difference": -0.01, "mean_absolute_difference_as_percent_of_the_mean_size": 12.5, "mean_absolute_difference_in_changes_between_members_as_percent_of_their_mean_size": null}, "HISS against HSE06": {"on_each_member's_sign": {"agree": 3, "disagree": 0}, "on_each_pair's_order": {"agree": 0, "disagree": 0, "too_close_to_tell": 3}, "mean_difference": 0.0333, "mean_absolute_difference_as_percent_of_the_mean_size": 41.7, "mean_absolute_difference_in_changes_between_members_as_percent_of_their_mean_size": null}, "r²SCAN against HSE06": {"on_each_member's_sign": {"disagree": 0}, "on_each_pair's_order": {"agree": 0, "disagree": 0, "too_close_to_tell": 3}, "mean_difference": -0.0333, "mean_absolute_difference_as_percent_of_the_mean_size": 41.7, "mean_absolute_difference_in_changes_between_members_as_percent_of_their_mean_size": null}}}, {"quantity": "the classical barrier to capturing an electron, in eV, where the level is in the gap and the curves give one under 2.5", "methods_and_checks": ["DFT, in supercells of 120 to 224 sites, with the screened hybrid HSE06, r²SCAN with 1/ε∞ of exact exchange (DD-r²SCAN), the middle-range hybrid HISS and plain r²SCAN. Each has its own band edges and its own curves, along the line between the two charges' minima. A small v is a vacancy. These missed their lab check: half of 16 in HSE06 were 0.12 to 2.3 eV where the measured activation energy is under 0.09, so a high one doesn't show that the real capture is slow."], "members": [{"member": "(+1/0)", "note": "Its own record has further notes. HSE06's and HISS's rest on an extended curve."}, {"member": "(0/-1)", "note": "Its own record has further notes. HSE06's, DD-r²SCAN's, HISS's and r²SCAN's rest on an extended curve."}, {"member": "(-1/-2)", "note": "Its own record has further notes.", "r²SCAN": 0.02}]}, {"quantity": "the classical barrier to capturing a hole, in eV, where the level is in the gap and the curves give one under 2.5", "methods_and_checks": ["DFT, in supercells of 120 to 224 sites, with the screened hybrid HSE06, r²SCAN with 1/ε∞ of exact exchange (DD-r²SCAN), the middle-range hybrid HISS and plain r²SCAN. Each has its own band edges and its own curves, along the line between the two charges' minima. A small v is a vacancy. These missed their lab check: half of 16 in HSE06 were 0.12 to 2.3 eV where the measured activation energy is under 0.09, so a high one doesn't show that the real capture is slow."], "members": [{"member": "(+1/0)", "note": "Its own record has further notes. DD-r²SCAN's and HISS's rest on an extended curve.", "HSE06": 0.0, "DD-r²SCAN": 0.0, "HISS": 0.02}, {"member": "(0/-1)", "note": "Its own record has further notes. HSE06's is 0.3 to 0.5, by where the extension begins. HISS's and r²SCAN's rest on an extended curve."}, {"member": "(-1/-2)", "note": "Its own record has further notes. HSE06's, DD-r²SCAN's, HISS's and r²SCAN's rest on an extended curve."}]}]}